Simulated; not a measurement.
{"subject": "Segregation of Ru in place of Al to the coincidence interface of Al-terminated θ-CuAl2(001) with O-terminated α-quartz SiO2(0001)", "series": ["Guests in place of Al at the coincidence interface of Al-terminated θ-CuAl2(001) with O-terminated α-quartz SiO2(0001), in which the guest changes", "Ru in place of Al at the interfaces of CuAl2 (θ phase), in which the other material or the faces that meet changes"], "method": "Plane-wave PAW r²SCAN, at a cutoff of 540 eV, with no spin–orbit coupling, zero-point energy or entropy. The periodic cell has 175 sites and one guest for every 1.08 nm² of the interface, 8.5 Å from its images. Its size is fixed, and its second interface, whose atoms are held, is 12.2 Å away across the CuAl2. The learned potential PET-MAD proposed forms at the interface from 102 starts. r²SCAN relaxed 8 of those forms, mostly the likeliest to be lowest. The perfect crystal, in a cell of 96 sites, was searched likewise. Throughout, the perfect crystal included, the guest replaces one Al atom. It may prefer another sort of site, which isn't compared here. A guest beside a vacancy wasn't tried, and a large one may lie lower there. Nor was it tried on the sites of the SiO2 or inside that, where it may lie lower. Relaxations ran to 0.015 eV/Å, looser than the program's default, on 4 k-points with a Gaussian smearing of 0.25 eV. Each energy is a single point on 22 k-points, at a smearing of 0.15 eV, with a search for lower electronic states, extrapolated to no smearing. In those the program solves a few k-points and interpolates to the rest, which isn't its default, and the search's trials take a coarser mesh. The other cells' meshes are about as dense. The other methods are such single points on r²SCAN's lowest structures, scaled to their own volume of CuAl2: PBEsol (510 eV, lengths × 1.0011) and RPBE (510 eV, lengths × 1.0199). Neighbours are an element's atoms up to 1.25 times as far as its nearest. A Bader charge is left out where the program warned that the basins are ill-defined. A segregation energy is a form's energy less that of the guest's lowest form in the perfect crystal, so a negative one means that the interface binds it. Whether the guest would dissolve or precipitate isn't tested.", "known_errors": "In our tests on 6 cases at interfaces, twice the area moved the lowest segregation energy by 0.04 eV on average (8% of the mean size, and at most 0.11 eV), and the change in the work of separation by 0.07 eV on average (8% of the mean size, and at most 0.18 eV). Harder searches on other potentials found a form over 0.05 eV lower, in the bulk or at the interface, in none of 20 random cases, and on the faces in 4 of 20. None of those tests had a compound wire or SiO2. ", "lab_check": "Too few measurements could be compared to pass or fail our segregation energies at interfaces. Against the only one, a loosely measured enthalpy at Al's interface with Al₂O₃, r²SCAN bound the guest too weakly, by 57% of the measured size.", "clean_interface": {"method": "r²SCAN", "surface_cells_of_wire_and_partner": [3, 5], "angle_between_their_shortest_lattice_vectors_deg": 15.0, "wire_strain_percent": 0, "partner_principal_strains_percent": [3.5, -0.4], "wire_thickness_A": 12.2, "partner_thickness_A": 10.4, "wire_atoms_in_a_full_layer": 18, "wire_atoms_added_at_the_interface": 0, "wires_outer_layers": [{"atoms": 18, "spacing_from_the_partners_first_layer_A": 1.9}], "pairs_across_the_interface": {"Al-O": {"shortest_A": 1.76, "within_2.24_A": {"pairs_per_nm2": 16.7, "mean_A": 1.89}}, "Al-Si": {"shortest_A": 2.87}, "Cu-O": {"shortest_A": 3.07}, "Cu-Si": {"shortest_A": 4.09}}, "work_of_separation_J_m2": 5.77, "work_of_adhesion_against_a_perfect_face_J_m2": 5.77, "work_of_parting_one_layer_within_the_wire_J_m2": 2.42, "bonds_that_the_partners_bare_face_formed_A": {"O-O": [1.45, 1.6, 1.61, 1.61]}, "partner": "Every layer of it has distorted, by 0.38 to 1.07 Å.", "found_by": "learned potentials' searches over translations and the number of the wire's formula units, with the lowest forms relaxed in r²SCAN. The orientation and termination were chosen, and the interface was kept sharp."}, "doubts": ["Some of these results are doubtful; see the notes after them."], "in_the_perfect_crystal": [{"form": "in place of Al", "r²SCAN": {"site_without_the_guest": {"neighbours": "4 Cu at a mean 2.56 Å and 11 Al at a mean 3.04 Å", "Voronoi_volume_A3": 15.6}, "guest_to_neighbours_A": {"Al": [2.45, 2.78, 2.79, 2.87, 2.88, 2.89, 2.9, 2.98, 3.01], "Cu": [2.72, 2.72, 2.72, 2.74]}, "guest_Voronoi_volume_A3": 15.0, "largest_move_of_the_host_A": 0.24, "guest_Bader_charge_e": -1.53}}], "at_the_interface": [{"form": "in place of Al, 2.2 Å from the plane", "such_places_per_nm2": 0.93, "note": "The boundary slid or rebuilt around the guest, so this energy belongs to the cell's coverage and not to a lone atom.", "r²SCAN": {"site_without_the_guest": {"neighbours": "2 O at a mean 1.88 Å", "Voronoi_volume_A3": 15.0}, "guest_off_that_site_A": 2.84, "guest_to_neighbours_A": {"Al": [2.39, 2.39, 2.42, 2.43, 2.59, 2.62, 2.71, 2.97], "Cu": [2.55, 2.73]}, "guest_Voronoi_volume_A3": 12.8, "largest_move_of_the_host_A": 2.78, "guest_Bader_charge_e": -4.12, "segregation_energy_eV": -1.12}}, {"form": "off its site, 1.7 Å from the plane, with one Al site left empty 3.1 Å away", "such_places_per_nm2": 0.93, "r²SCAN": {"site_without_the_guest": {"neighbours": "1 O at a mean 1.90 Å, 1 Cu at a mean 2.38 Å and 4 Al at a mean 2.74 Å", "Voronoi_volume_A3": 16.5}, "guest_off_that_site_A": 3.13, "guest_to_neighbours_A": {"Al": [2.36, 2.37, 2.39, 2.4, 2.41, 2.64], "Cu": [2.83, 2.98, 3.15, 3.37]}, "guest_Voronoi_volume_A3": 14.3, "largest_move_of_the_host_A": 1.04, "segregation_energy_eV": -0.74}}, {"form": "in place of Al, 1.2 Å from the plane (the tightest site)", "such_places_per_nm2": 0.93, "r²SCAN": {"site_without_the_guest": {"neighbours": "1 O at a mean 1.93 Å, 2 Cu at a mean 2.55 Å and 7 Al at a mean 2.74 Å", "Voronoi_volume_A3": 13.5}, "guest_off_that_site_A": 0.46, "guest_to_neighbours_A": {"O": [2.39], "Al": [2.45, 2.48, 2.49, 2.5, 2.55, 2.63, 2.85], "Cu": [2.66, 2.85]}, "guest_Voronoi_volume_A3": 13.2, "largest_move_of_the_host_A": 0.27, "segregation_energy_eV": -0.72}}, {"form": "in place of Al, 1.8 Å from the plane", "such_places_per_nm2": 0.93, "r²SCAN": {"site_without_the_guest": {"neighbours": "1 O at a mean 1.98 Å, 2 Cu at a mean 2.50 Å and 7 Al at a mean 2.93 Å", "Voronoi_volume_A3": 15.7}, "guest_off_that_site_A": 1.09, "guest_to_neighbours_A": {"Al": [2.42, 2.43, 2.45, 2.48, 2.48, 2.56], "Cu": [2.53, 2.64]}, "guest_Voronoi_volume_A3": 14.6, "largest_move_of_the_host_A": 0.56, "guest_Bader_charge_e": -3.35, "segregation_energy_eV": -0.47}}, {"form": "in place of Al, 1.7 Å from the plane", "such_places_per_nm2": 0.93, "r²SCAN": {"site_without_the_guest": {"neighbours": "1 O at a mean 2.00 Å, 2 Cu at a mean 2.52 Å and 6 Al at a mean 2.96 Å", "Voronoi_volume_A3": 17.3}, "guest_off_that_site_A": 1.05, "guest_to_neighbours_A": {"Al": [2.44, 2.45, 2.45, 2.45, 2.55], "Cu": [2.51, 2.59]}, "guest_Voronoi_volume_A3": 16.5, "largest_move_of_the_host_A": 0.73, "guest_Bader_charge_e": -2.74, "segregation_energy_eV": -0.37}}, {"form": "in place of Al, 3.5 Å from the plane", "such_places_per_nm2": 0.93, "r²SCAN": {"site_without_the_guest": {"neighbours": "4 Cu at a mean 2.58 Å and 10 Al at a mean 3.03 Å", "Voronoi_volume_A3": 16.2}, "guest_to_neighbours_A": {"Al": [2.46, 2.63, 2.7, 2.71, 2.76, 2.78, 2.78], "Cu": [2.58, 2.62, 2.73, 2.95]}, "guest_Voronoi_volume_A3": 14.6, "largest_move_of_the_host_A": 0.6, "guest_Bader_charge_e": -2.09, "segregation_energy_eV": -0.32}}, {"form": "in place of Al, 3.4 Å from the plane", "such_places_per_nm2": 0.93, "r²SCAN": {"site_without_the_guest": {"neighbours": "4 Cu at a mean 2.55 Å and 10 Al at a mean 3.02 Å", "Voronoi_volume_A3": 16.0}, "guest_to_neighbours_A": {"Al": [2.51, 2.64, 2.67, 2.71, 2.86, 2.87, 2.91, 3.12], "Cu": [2.58, 2.64, 2.74, 2.74]}, "guest_Voronoi_volume_A3": 14.8, "largest_move_of_the_host_A": 0.4, "segregation_energy_eV": -0.29}}, {"form": "in place of Al, 3.3 Å from the plane (the roomiest site)", "such_places_per_nm2": 0.93, "r²SCAN": {"site_without_the_guest": {"neighbours": "4 Cu at a mean 2.59 Å and 8 Al at a mean 3.07 Å", "Voronoi_volume_A3": 17.8}, "guest_off_that_site_A": 0.59, "guest_to_neighbours_A": {"Al": [2.51, 2.56, 2.6, 2.65, 2.85, 2.86, 3.08], "Cu": [2.59, 2.65, 2.85, 3.02]}, "guest_Voronoi_volume_A3": 16.4, "largest_move_of_the_host_A": 0.42, "segregation_energy_eV": 0.26}}], "lowest_form": {"segregation_energy_eV": {"r²SCAN": -0.74, "PBEsol": -0.67, "RPBE": -0.83}, "agreement": "The methods agree on the sign. In r²SCAN, PBEsol and RPBE the interface binds the guest. They span 0.16 eV, or 19% of the largest."}, "cohesion": {"method": "The cell is parted between its two materials by 13 Å of vacuum, with a dipole correction, and relaxed. The change in the work of separation is the guest's energy on the faces less that in its lowest form at the interface (Rice and Wang's measure), so a positive one strengthens it and a negative one embrittles it. This is ideal brittle parting, with no plasticity, and it matters only as far as the guest gathers there. r²SCAN relaxed 9 of the potential's forms on the faces. The two materials stay joined at the cell's second interface.", "lab_check": "This sort missed its lab check, of the sign of a guest's effect on adhesion. With the guest in the lowest form that counted on either face, r²SCAN (in some cases r²SCAN+rVV10) had the right sign in 12 of 13 cases where it lowers a measured adhesion, and in 6 of 11 where it raises one (3 of 11 before we found values on oxides' faces unsound, and stopped counting them). With the guest kept on the wire's face those were 9 of 13 and 9 of 11. Most of the measurements are loose, and a bare face can be far more reactive than a real one.", "doubts": ["The bare oxygen-rich face is far more reactive than a real one, and the lowest way of pairing its oxygens wasn't searched for.", "Some of these results are doubtful; see the notes after them."], "with_the_guest_on_the_face_of_the_wire": {"form": "in place of Al, 2.5 Å beneath the outermost plane of the face of CuAl2", "r²SCAN": {"site_without_the_guest": {"neighbours": "4 Cu at a mean 2.58 Å and 11 Al at a mean 2.99 Å", "Voronoi_volume_A3": 15.1}, "guest_off_that_site_A": 0.32, "guest_to_neighbours_A": {"Al": [2.46, 2.63, 2.65, 2.73, 2.74, 2.94, 2.97, 2.98, 3.07], "Cu": [2.64, 2.64, 2.78, 2.86]}, "guest_Voronoi_volume_A3": 14.4, "largest_move_of_the_host_A": 0.34, "change_in_work_function_eV": 0.1, "segregation_energy_eV": -0.37}, "change_in_work_of_separation_eV_per_guest": {"r²SCAN": 0.37, "PBEsol": 0.26, "RPBE": 0.38}, "at_this_coverage": {"r²SCAN": {"J_m2": 0.05, "percent_of_the_clean_work": 1.0}}, "agreement": "The methods agree on the sign. In r²SCAN, PBEsol and RPBE it raises the work of this parting, which may not be the easiest. They span 0.12 eV, or 32% of the largest."}, "with_the_guest_on_the_face_of_the_other_material": "No value is given. That parting may be the easier one.", "notes_on_the_results": {"doubts": ["In r²SCAN, PBEsol and RPBE, on the faces, the cell without the guest is magnetic, and the guest can change its moments.", "The clean CuAl2 parts more easily within itself, so this isn't where the joint would break, and its own atoms may also gain by staying on the other face.", "So its faces are metastable, and the value of a guest that disturbs them is unsure by up to about 2.6 eV."]}}, "structure": {"about": "The lowest form at the interface, relaxed in r²SCAN, in Å, from the guest outwards. The interface is normal to z.", "cell": [[6.001, 6.001, 0.0], [-12.001, 6.001, 0.0], [0.117, 0.661, 22.618]], "atoms": "Ru 0.00 0.00 0.00; Al -1.60 1.45 0.95; Al -0.61 -1.66 1.58; Al -1.39 -1.08 -1.63; Al 1.24 1.81 0.96; Al 0.69 1.03 -2.07; Al 1.62 -1.53 -1.42; Cu 2.77 0.45 -0.35; Cu -0.18 2.90 -0.68; Cu 0.17 -3.13 -0.25; Cu -3.35 0.20 -0.22; O 0.19 -1.71 3.09; Al -2.29 2.11 -1.71; O 2.81 -1.51 2.40; O -2.03 -2.75 2.11; O -1.79 3.01 2.02; Cu 2.83 0.18 -2.90; Si 1.66 -1.26 3.48; Cu -0.10 -2.93 -2.82; O 1.42 3.30 2.05; Al 3.94 -1.04 1.20; O 1.53 0.30 3.97; Al 0.77 -0.89 -4.12; Cu -3.30 0.09 -2.78; Al -1.20 0.93 -4.05; Cu -0.24 3.08 -3.03; Al -1.67 4.24 0.60; Al 3.92 2.16 -1.70; Al 4.37 1.76 1.03; Al -4.15 -2.04 -1.74; Al 4.63 -0.88 -1.52; O -2.78 1.55 3.85; Al -2.20 -1.90 -4.09; O -3.43 -0.94 3.59; Al 1.91 -4.61 1.02; Al 1.86 2.25 -4.18; Si -3.33 -2.46 3.07; Al -4.82 1.68 1.14; Si -2.96 2.98 3.16; O 4.73 0.44 2.30; Al -5.12 -1.32 0.69; Al 3.53 -3.89 -1.58; Si -3.00 0.18 4.68; O 1.99 -2.23 4.76; Si 1.97 1.34 5.11; O -1.65 -0.31 5.40; Al -5.35 1.10 -1.56; Al 3.61 -1.94 -3.98; O 2.72 2.56 4.34; O -4.30 3.14 2.23; O 0.50 -4.37 4.01; Al 1.83 -3.90 -4.13; Cu 2.74 0.16 -5.33; Cu -0.20 -2.87 -5.30; O 3.44 -4.52 2.10; Al -4.34 4.00 -1.74; Cu -3.27 0.07 -5.24; Al -4.25 2.10 -3.97; Al -2.31 4.01 -4.11; Cu -0.20 3.12 -5.39; Cu 5.58 -2.84 -0.24; Si 0.94 -3.37 5.22; O 0.74 2.00 5.95; O -0.39 -2.68 5.82; Al 4.83 1.09 -4.09; O -2.89 4.18 4.20; Cu -3.18 5.76 -0.52; Al 0.69 1.11 -6.49; O -6.13 1.16 2.30; Si -1.11 -1.41 6.48; Al -5.28 -0.86 -4.09; O 2.99 0.56 6.06; Al -1.33 -0.93 -6.69; Al -2.14 1.96 -6.25; Si 6.08 0.29 3.25; Cu 5.63 -2.92 -2.75; O 4.70 -3.11 4.00; Al 6.74 0.90 -1.69; Al 1.73 -1.79 -6.58; O -4.17 0.49 5.75; O -0.77 4.16 5.75; Cu 2.73 -5.94 -2.93; Al -7.31 0.87 0.66; Al -7.13 -0.88 -1.92; O -0.08 -0.60 7.43; Al 7.24 -1.49 0.96; O 6.04 -0.93 4.29; Si -0.02 3.16 6.79; O 7.21 -0.03 2.09; Si -2.00 5.06 5.23; Al 3.72 2.28 -6.32; Si 5.47 -2.22 5.09; O 1.68 -4.25 6.35; Al 6.67 -0.84 -4.09; O 4.49 -1.71 6.23; O -2.38 -2.05 7.22; Al 4.70 -0.96 -6.25; Si 3.60 -0.60 7.00; Al -4.34 -1.80 -6.52; Al 0.62 -4.96 -6.43; Si -7.40 1.48 3.26; O -1.13 2.48 7.77; O 2.42 -1.43 7.75; Al 3.64 -3.74 -6.38; Cu 5.74 -2.93 -5.16; Cu 2.83 0.48 -7.79; O -5.35 2.88 5.74; Al -7.25 1.04 -4.08; Cu -0.25 -2.98 -7.84; Si -4.83 1.65 6.67; Al -5.25 1.10 -6.48; Al -4.16 3.91 -6.20; Cu 2.71 -5.90 -5.45; Cu -3.30 0.17 -7.83; Si 1.10 -0.86 8.52; Cu -1.13 1.24 -8.51; O -7.51 0.35 4.40; O 1.03 4.03 7.65; Al 0.69 -0.40 -8.77; O -3.73 2.24 7.69; O -2.94 5.51 6.46; Cu 1.07 2.40 -8.72; Cu -2.86 -2.44 -8.35; O 4.58 0.22 7.97; Si -3.51 -1.92 8.35; Si 2.37 -5.31 7.33; Si -2.50 2.68 8.61; Al -3.28 2.68 -8.35; O 1.61 0.48 9.21; Al -7.18 -0.86 -6.32; O -6.05 0.92 7.45; O -3.19 -0.51 9.10; O 0.47 -1.89 9.58; Cu 5.73 -2.89 -7.63; O 3.50 -4.58 8.23; Al -1.04 3.66 -9.32; Al 1.50 -2.91 -9.54; Cu -2.99 5.12 -8.18; Al 5.14 -0.53 -8.77; O 2.61 2.89 9.41; Al -1.26 -1.75 -9.95; Cu 2.90 -0.92 -9.77; Cu 1.15 -5.30 -8.77; O -2.61 4.19 9.15; O -2.50 1.81 10.03; Si 1.86 1.71 10.23; Al -4.67 -1.06 -9.50; Cu -5.09 1.54 -9.22; Al 3.58 1.68 -9.93; Al 4.12 -3.03 -9.39; Si 5.80 0.22 9.01; Si -2.96 0.25 10.49; O 0.42 2.17 10.73; O 7.22 0.03 8.25; Si 0.15 -3.08 10.61; Al -6.99 0.39 -8.58; Al -1.16 1.36 -11.02; Si -6.97 1.24 8.75; O -1.67 -0.57 -11.27; O 5.78 1.62 9.79; O 5.55 -0.94 10.07; O 2.77 0.70 -11.19; O -6.26 2.55 9.37; O -1.26 -3.30 -11.05; O -1.51 3.29 -11.11; O 1.28 -3.91 -11.01; Si -2.06 5.01 10.44; Cu 3.13 -5.22 -10.17; O -4.32 -0.62 -11.18; O -6.97 0.06 9.86; Si 5.70 -2.44 10.64; O 4.31 -3.54 -11.10; O -5.10 2.96 -11.03; Al 7.52 -1.59 -10.12; O -3.27 5.78 11.21"}, "notes_on_the_results": {"doubts": ["A form at the interface that relaxed about 0.4 eV lower isn't counted, since in it the host slid or rebuilt.", "A form that counts at the interface moves three or more of the host's atoms by over 0.6 Å in this narrow cell, so its energy may depend on the coverage. "]}, "run_times": ["relaxations with the learned potential PET-MAD, which propose the guest's sites, 3 runs (96 to 175 atoms): 46 to 1,475 s each on 16 vCPUs (AMD EPYC, Intel Xeon).", "r²SCAN relaxation, 9 runs (96 to 175 atoms): 90 to 1,408 s each on 8 vCPUs (AMD EPYC, AMD EPYC 9755, Intel Xeon).", "r²SCAN single point, with a search for lower electronic states, in the DFT code (96 atoms): 303 s on 8 vCPUs (AMD EPYC).", "r²SCAN single point, with a search for lower electronic states, in the DFT code (96 atoms): 324 s on 16 vCPUs (AMD EPYC 9755).", "PBEsol stresses of the perfect crystal, for its lattice, in the DFT code (6 atoms): 51 s on 16 vCPUs (AMD EPYC).", "PBEsol single point, with a search for lower electronic states, in the DFT code, 2 runs (96 atoms): 140 to 313 s each on 8 vCPUs (AMD EPYC).", "RPBE stresses of the perfect crystal, for its lattice, in the DFT code (6 atoms): 49 s on 16 vCPUs (AMD EPYC).", "RPBE single point, with a search for lower electronic states, in the DFT code, 2 runs (96 atoms): 136 to 393 s each on 8 vCPUs (AMD EPYC, Intel Xeon).", "r²SCAN relaxation, 8 runs (175 atoms): 422 to 1,219 s each on 16 vCPUs (AMD EPYC, AMD EPYC 9755, Intel Xeon, Intel Xeon 6975P-C, Intel Xeon Platinum 8124M).", "r²SCAN single point, with a search for lower electronic states, in the DFT code, 5 runs (175 atoms): 40 to 121 s each on one H100.", "r²SCAN single point, with a search for lower electronic states, in the DFT code, 8 runs (175 atoms): 311 to 1,180 s each on 32 vCPUs (AMD EPYC, Intel Xeon).", "PBEsol single point, with a search for lower electronic states, in the DFT code, 3 runs (175 atoms): 23 to 65 s each on one H100.", "PBEsol single point, with a search for lower electronic states, in the DFT code, 2 runs (175 atoms): 20 to 58 s each on one H200.", "RPBE single point, with a search for lower electronic states, in the DFT code, 4 runs (175 atoms): 28 to 74 s each on one H100.", "r²SCAN relaxation (175 atoms): 36 s on one H200.", "r²SCAN relaxation, 13 runs (175 atoms): 32 to 57 s each on one H100.", "RPBE single point, with a search for lower electronic states, in the DFT code (175 atoms): 57 s on one H200."]}